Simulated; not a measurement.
{"material": "amorphous Nb₂Si₂O₉ on GaN", "family": "amorphous insulators on GaN and silicon carbide", "design": {"channel": "GaN", "host": "Nb", "guest": "Si", "share": 0.5, "nitrogen": 0}, "what": "one periodic stack of amorphous Nb₂Si₂O₉ and GaN(0001), with two interfaces", "formula": "Ga120Nb18H18N120O90Si18", "method": "Quenched from the melt with the learned potential PET-MAD, and partly relaxed in r²SCAN with the channel's inner planes held. The barriers use this stack's line-up, HSE06 edges for the channel, and dielectric-dependent PBE0 edges for the vibrating glass. The channel is two mirrored halves, whose backs are capped with hydrogen and face each other across a gap.", "check_against_measurements": {"summary": "Barriers for holes were compared with 18 photoemission values from three groups, mostly of simple oxides on GaN. A change of insulator within one group's values was 0.63 eV off, against 1.03 eV for predicting no change, but among the metal oxides alone it was hardly better than predicting no change. Barriers for electrons failed the same check (1.6 eV off, no better than no change), and oxynitrides, the interface's own dipole and the other properties are unchecked.", "properties": {"barrier for holes": {"bar": "missed, with an error in a change of 0.63 eV, where 0.5 was allowed and predicting no change gives 1.03", "least_change_taken_as_resolved": "0.65 eV"}}, "failed": {"barrier for electrons": "an error in a change of 1.63 eV, against a bar of 0.50 and 1.60 for predicting no change"}}, "known_limit": "Against 12 measured cases on GaN and SiC, ten of this method's conduction edges were within about 0.8 eV, as often high as low. MgO's was about 3 eV too low, and that of an oxide of Al and Ti 1.5 eV too high. So a change in the barrier for electrons between insulators was no better than predicting none.", "caveats": ["By our own rule, a cell is partly crystallised if its cations' strongest Bragg peak is over half a perfect crystal's. Glassy ones have 0.15 to 0.4 of it, and some lie between.", "The hybrid's gaps of these glasses can miss those of real films by about 2 eV either way. Silica's is 9.9 eV against a measured 8.9 (Afanas'ev and Stesmans, 2000), and MgO's barriers on GaN are 2.3 eV for holes and 0.1 for electrons, against a measured 1.2 and 2.8 (Supardan and colleagues, 2019)."], "against_photoemission": "This very pair wasn't compared. In the check's SiO₂ on GaN, the barrier for holes is within 0.1 eV of the median of 2 series of measurements (whose values span 1.2 eV). This design may miss by another amount.", "quench_ps": 13.8, "partly_crystallised": false, "strongest_bragg_peak_of_the_cations": 0.201, "barriers_ev": {"electrons": 1.063, "holes": 2.473}, "r2scan_gap_at_one_k_point_ev": 2.398, "largest_force_left_ev_angstrom": 0.117, "structure_from_learned_potential": {"lattice_angstrom": [[9.567, 5.524, 0.0], [-9.567, 5.524, 0.0], [0.0, 0.0, 48.944]], "sites_fractional": [["Ga", 0.999, 0.5118, 0.5761], ["Ga", 0.1671, 0.8393, 0.5724], ["Ga", 0.0021, 0.005, 0.575], ["Ga", 0.1694, 0.3406, 0.5727], ["Ga", 0.3304, 0.6697, 0.5704], ["Ga", 0.3316, 0.1716, 0.5718], ["Ga", 0.5007, 0.504, 0.5725], ["Ga", 0.6677, 0.8369, 0.5712], ["Ga", 0.4972, 0.0006, 0.5725], ["Ga", 0.6663, 0.3362, 0.573], ["Ga", 0.833, 0.6723, 0.5728], ["Ga", 0.8309, 0.168, 0.5754], ["N", 0.1645, 0.6712, 0.5596], ["N", 0.3326, 0.0051, 0.5595], ["N", 0.1653, 0.1715, 0.5599], ["N", 0.3334, 0.503, 0.5589], ["N", 0.4997, 0.8374, 0.559], ["N", 0.499, 0.3364, 0.5601], ["N", 0.6674, 0.6695, 0.5592], ["N", 0.8364, 0.0053, 0.5609], ["N", 0.6657, 0.1673, 0.5607], ["N", 0.8318, 0.5031, 0.5602], ["N", 0.0014, 0.8414, 0.5597], ["N", 0.9985, 0.3404, 0.563], ["Ga", 0.1654, 0.6667, 0.5201], ["Ga", 0.333, 0.0002, 0.5199], ["Ga", 0.1659, 0.1666, 0.5203], ["Ga", 0.3334, 0.4998, 0.5197], ["Ga", 0.5, 0.8341, 0.5196], ["Ga", 0.5001, 0.3338, 0.5202], ["Ga", 0.6672, 0.6667, 0.5199], ["Ga", 0.8348, 0.0013, 0.5208], ["Ga", 0.6669, 0.1666, 0.5207], ["Ga", 0.8337, 0.5006, 0.5206], ["Ga", 0.0002, 0.8349, 0.5203], ["Ga", 0.9994, 0.3348, 0.5216], ["N", 0.0, 0.5, 0.5071], ["N", 0.1667, 0.8333, 0.5071], ["N", 0.0, 0.0, 0.5071], ["N", 0.1667, 0.3333, 0.5071], ["N", 0.3333, 0.6667, 0.5071], ["N", 0.3333, 0.1667, 0.5071], ["N", 0.5, 0.5, 0.5071], ["N", 0.6667, 0.8333, 0.5071], ["N", 0.5, 0.0, 0.5071], ["N", 0.6667, 0.3333, 0.5071], ["N", 0.8333, 0.6667, 0.5071], ["N", 0.8333, 0.1667, 0.5071], ["Ga", 0.0, 0.5, 0.4671], ["Ga", 0.1667, 0.8333, 0.4671], ["Ga", 0.0, 0.0, 0.4671], ["Ga", 0.1667, 0.3333, 0.4671], ["Ga", 0.3333, 0.6667, 0.4671], ["Ga", 0.3333, 0.1667, 0.4671], ["Ga", 0.5, 0.5, 0.4671], ["Ga", 0.6667, 0.8333, 0.4671], ["Ga", 0.5, 0.0, 0.4671], ["Ga", 0.6667, 0.3333, 0.4671], ["Ga", 0.8333, 0.6667, 0.4671], ["Ga", 0.8333, 0.1667, 0.4671], ["N", 0.1667, 0.6667, 0.4541], ["N", 0.3333, 1.0, 0.4541], ["N", 0.1667, 0.1667, 0.4541], ["N", 0.3333, 0.5, 0.4541], ["N", 0.5, 0.8333, 0.4541], ["N", 0.5, 0.3333, 0.4541], ["N", 0.6667, 0.6667, 0.4541], ["N", 0.8333, 1.0, 0.4541], ["N", 0.6667, 0.1667, 0.4541], ["N", 0.8333, 0.5, 0.4541], ["N", 0.0, 0.8333, 0.4541], ["N", 1.0, 0.3333, 0.4541], ["Ga", 0.1667, 0.6667, 0.4141], ["Ga", 0.3333, 1.0, 0.4141], ["Ga", 0.1667, 0.1667, 0.4141], ["Ga", 0.3333, 0.5, 0.4141], ["Ga", 0.5, 0.8333, 0.4141], ["Ga", 0.5, 0.3333, 0.4141], ["Ga", 0.6667, 0.6667, 0.4141], ["Ga", 0.8333, 1.0, 0.4141], ["Ga", 0.6667, 0.1667, 0.4141], ["Ga", 0.8333, 0.5, 0.4141], ["Ga", 0.0, 0.8333, 0.4141], ["Ga", 1.0, 0.3333, 0.4141], ["N", 0.0, 0.5, 0.401], ["N", 0.1667, 0.8333, 0.401], ["N", 0.0, 0.0, 0.401], ["N", 0.1667, 0.3333, 0.401], ["N", 0.3333, 0.6667, 0.401], ["N", 0.3333, 0.1667, 0.401], ["N", 0.5, 0.5, 0.401], ["N", 0.6667, 0.8333, 0.401], ["N", 0.5, 0.0, 0.401], ["N", 0.6667, 0.3333, 0.401], ["N", 0.8333, 0.6667, 0.401], ["N", 0.8333, 0.1667, 0.401], ["Ga", 0.0, 0.5, 0.361], ["Ga", 0.1667, 0.8333, 0.361], ["Ga", 0.0, 0.0, 0.361], ["Ga", 0.1667, 0.3333, 0.361], ["Ga", 0.3333, 0.6667, 0.361], ["Ga", 0.3333, 0.1667, 0.361], ["Ga", 0.5, 0.5, 0.361], ["Ga", 0.6667, 0.8333, 0.361], ["Ga", 0.5, 0.0, 0.361], ["Ga", 0.6667, 0.3333, 0.361], ["Ga", 0.8333, 0.6667, 0.361], ["Ga", 0.8333, 0.1667, 0.361], ["N", 0.1667, 0.6667, 0.3479], ["N", 0.3333, 1.0, 0.3479], ["N", 0.1667, 0.1667, 0.3479], ["N", 0.3333, 0.5, 0.3479], ["N", 0.5, 0.8333, 0.3479], ["N", 0.5, 0.3333, 0.3479], ["N", 0.6667, 0.6667, 0.3479], ["N", 0.8333, 1.0, 0.3479], ["N", 0.6667, 0.1667, 0.3479], ["N", 0.8333, 0.5, 0.3479], ["N", 0.0, 0.8333, 0.3479], ["N", 1.0, 0.3333, 0.3479], ["H", 0.3333, 1.0, 0.3271], ["H", 0.1667, 0.1667, 0.3271], ["H", 0.3333, 0.5, 0.3271], ["H", 0.5, 0.8333, 0.3271], ["H", 0.6667, 0.6667, 0.3271], ["H", 0.6667, 0.1667, 0.3271], ["H", 0.8333, 0.5, 0.3271], ["H", 0.0, 0.8333, 0.3271], ["H", 1.0, 0.3333, 0.3271], ["Ga", 0.0021, 0.5003, 0.998], ["Ga", 0.1536, 0.8183, 0.9943], ["Ga", 0.9994, 0.0007, 0.9981], ["Ga", 0.1696, 0.3335, 0.0034], ["Ga", 0.3337, 0.6645, 0.0008], ["Ga", 0.3296, 0.163, 0.9982], ["Ga", 0.5001, 0.4966, 0.0011], ["Ga", 0.6661, 0.8287, 0.001], ["Ga", 0.4978, 0.996, 0.9994], ["Ga", 0.6653, 0.3295, 0.0019], ["Ga", 0.8307, 0.6603, 0.0012], ["Ga", 0.8317, 0.1622, 0.0018], ["N", 0.1696, 0.6661, 0.0132], ["N", 0.3281, 0.9935, 0.0103], ["N", 0.1652, 0.1625, 0.0135], ["N", 0.3363, 0.5002, 0.0141], ["N", 0.5007, 0.8323, 0.0133], ["N", 0.4962, 0.3269, 0.0133], ["N", 0.6642, 0.6631, 0.014], ["N", 0.8331, 0.995, 0.0134], ["N", 0.6644, 0.1618, 0.013], ["N", 0.8336, 0.4949, 0.0136], ["N", 0.9974, 0.8316, 0.0111], ["N", 0.9991, 0.332, 0.0135], ["Ga", 0.1669, 0.6674, 0.0525], ["Ga", 0.3317, 0.9983, 0.0513], ["Ga", 0.1666, 0.1652, 0.0531], ["Ga", 0.3343, 0.501, 0.0536], ["Ga", 0.5, 0.8333, 0.053], ["Ga", 0.4987, 0.3319, 0.053], ["Ga", 0.6664, 0.6663, 0.0534], ["Ga", 0.8341, 0.999, 0.0531], ["Ga", 0.666, 0.1656, 0.0532], ["Ga", 0.8343, 0.4995, 0.0531], ["Ga", 0.001, 0.8337, 0.0518], ["Ga", 0.9998, 0.3343, 0.0532], ["N", 0.0, 0.5, 0.0661], ["N", 0.1667, 0.8333, 0.0661], ["N", 0.0, 0.0, 0.0661], ["N", 0.1667, 0.3333, 0.0661], ["N", 0.3333, 0.6667, 0.0661], ["N", 0.3333, 0.1667, 0.0661], ["N", 0.5, 0.5, 0.0661], ["N", 0.6667, 0.8333, 0.0661], ["N", 0.5, 0.0, 0.0661], ["N", 0.6667, 0.3333, 0.0661], ["N", 0.8333, 0.6667, 0.0661], ["N", 0.8333, 0.1667, 0.0661], ["Ga", 0.0, 0.5, 0.1061], ["Ga", 0.1667, 0.8333, 0.1061], ["Ga", 0.0, 0.0, 0.1061], ["Ga", 0.1667, 0.3333, 0.1061], ["Ga", 0.3333, 0.6667, 0.1061], ["Ga", 0.3333, 0.1667, 0.1061], ["Ga", 0.5, 0.5, 0.1061], ["Ga", 0.6667, 0.8333, 0.1061], ["Ga", 0.5, 0.0, 0.1061], ["Ga", 0.6667, 0.3333, 0.1061], ["Ga", 0.8333, 0.6667, 0.1061], ["Ga", 0.8333, 0.1667, 0.1061], ["N", 0.1667, 0.6667, 0.1192], ["N", 0.3333, 1.0, 0.1192], ["N", 0.1667, 0.1667, 0.1192], ["N", 0.3333, 0.5, 0.1192], ["N", 0.5, 0.8333, 0.1192], ["N", 0.5, 0.3333, 0.1192], ["N", 0.6667, 0.6667, 0.1192], ["N", 0.8333, 1.0, 0.1192], ["N", 0.6667, 0.1667, 0.1192], ["N", 0.8333, 0.5, 0.1192], ["N", 0.0, 0.8333, 0.1192], ["N", 1.0, 0.3333, 0.1192], ["Ga", 0.1667, 0.6667, 0.1592], ["Ga", 0.3333, 1.0, 0.1592], ["Ga", 0.1667, 0.1667, 0.1592], ["Ga", 0.3333, 0.5, 0.1592], ["Ga", 0.5, 0.8333, 0.1592], ["Ga", 0.5, 0.3333, 0.1592], ["Ga", 0.6667, 0.6667, 0.1592], ["Ga", 0.8333, 1.0, 0.1592], ["Ga", 0.6667, 0.1667, 0.1592], ["Ga", 0.8333, 0.5, 0.1592], ["Ga", 0.0, 0.8333, 0.1592], ["Ga", 1.0, 0.3333, 0.1592], ["N", 0.0, 0.5, 0.1723], ["N", 0.1667, 0.8333, 0.1723], ["N", 0.0, 0.0, 0.1723], ["N", 0.1667, 0.3333, 0.1723], ["N", 0.3333, 0.6667, 0.1723], ["N", 0.3333, 0.1667, 0.1723], ["N", 0.5, 0.5, 0.1723], ["N", 0.6667, 0.8333, 0.1723], ["N", 0.5, 0.0, 0.1723], ["N", 0.6667, 0.3333, 0.1723], ["N", 0.8333, 0.6667, 0.1723], ["N", 0.8333, 0.1667, 0.1723], ["Ga", 0.0, 0.5, 0.2123], ["Ga", 0.1667, 0.8333, 0.2123], ["Ga", 0.0, 0.0, 0.2123], ["Ga", 0.1667, 0.3333, 0.2123], ["Ga", 0.3333, 0.6667, 0.2123], ["Ga", 0.3333, 0.1667, 0.2123], ["Ga", 0.5, 0.5, 0.2123], ["Ga", 0.6667, 0.8333, 0.2123], ["Ga", 0.5, 0.0, 0.2123], ["Ga", 0.6667, 0.3333, 0.2123], ["Ga", 0.8333, 0.6667, 0.2123], ["Ga", 0.8333, 0.1667, 0.2123], ["N", 0.1667, 0.6667, 0.2253], ["N", 0.3333, 1.0, 0.2253], ["N", 0.1667, 0.1667, 0.2253], ["N", 0.3333, 0.5, 0.2253], ["N", 0.5, 0.8333, 0.2253], ["N", 0.5, 0.3333, 0.2253], ["N", 0.6667, 0.6667, 0.2253], ["N", 0.8333, 1.0, 0.2253], ["N", 0.6667, 0.1667, 0.2253], ["N", 0.8333, 0.5, 0.2253], ["N", 0.0, 0.8333, 0.2253], ["N", 1.0, 0.3333, 0.2253], ["H", 0.3333, 1.0, 0.2462], ["H", 0.1667, 0.1667, 0.2462], ["H", 0.3333, 0.5, 0.2462], ["H", 0.5, 0.8333, 0.2462], ["H", 0.6667, 0.6667, 0.2462], ["H", 0.6667, 0.1667, 0.2462], ["H", 0.8333, 0.5, 0.2462], ["H", 0.0, 0.8333, 0.2462], ["H", 1.0, 0.3333, 0.2462], ["O", 0.9895, 0.8689, 0.9074], ["O", 0.6562, 0.3275, 0.6096], ["O", 0.6935, 0.6432, 0.9155], ["O", 0.393, 0.7069, 0.7028], ["Si", 0.0023, 0.7059, 0.6218], ["Nb", 0.8948, 0.0604, 0.6949], ["O", 0.1091, 0.1935, 0.7945], ["O", 0.4698, 0.0136, 0.8761], ["Si", 0.0612, 0.8757, 0.6726], ["O", 0.5766, 0.4332, 0.7649], ["O", 0.4676, 0.5662, 0.6627], ["Si", 0.833, 0.1775, 0.6442], ["O", 0.7931, 0.0678, 0.7713], ["O", 0.7282, 0.9681, 0.8327], ["O", 0.154, 0.8433, 0.6107], ["O", 0.9377, 0.2522, 0.9122], ["Si", 0.7238, 0.923, 0.7551], ["Nb", 0.617, 0.5357, 0.6841], ["Nb", 0.3869, 0.7075, 0.7409], ["Si", 0.6646, 0.8021, 0.8384], ["O", 0.7313, 0.2733, 0.7776], ["O", 0.1817, 0.3407, 0.9654], ["O", 0.4903, 0.4699, 0.9632], ["O", 0.1645, 0.9039, 0.9589], ["O", 0.5037, 0.8043, 0.6556], ["O", 0.2638, 0.3969, 0.8356], ["O", 0.3314, 0.8673, 0.74], ["O", 0.5195, 0.9916, 0.961], ["Si", 0.4255, 0.5174, 0.8269], ["Nb", 0.949, 0.6355, 0.7231], ["O", 0.7292, 0.8007, 0.8688], ["O", 0.7912, 0.608, 0.7039], ["O", 0.4473, 0.9794, 0.6094], ["O", 0.7146, 0.0034, 0.9123], ["O", 0.0833, 0.8349, 0.7037], ["O", 0.9991, 0.23, 0.6528], ["O", 0.3185, 0.3154, 0.7481], ["Nb", 0.4932, 0.1589, 0.8929], ["O", 0.5299, 0.4833, 0.8436], ["O", 0.664, 0.3408, 0.9641], ["O", 0.248, 0.2415, 0.6689], ["O", 0.704, 0.4219, 0.8198], ["O", 0.0443, 0.7717, 0.7508], ["O", 0.9698, 0.9554, 0.6733], ["Nb", 0.488, 0.676, 0.6248], ["O", 0.3055, 0.0714, 0.9105], ["Si", 0.1549, 0.2336, 0.8274], ["Nb", 0.2652, 0.2503, 0.7094], ["Nb", 0.2149, 0.9365, 0.7389], ["O", 0.4315, 0.765, 0.9169], ["O", 0.6408, 0.8188, 0.6081], ["O", 0.2035, 0.3984, 0.7115], ["O", 0.3113, 0.1839, 0.9604], ["O", 0.1501, 0.6068, 0.9238], ["Si", 0.6571, 0.3124, 0.6416], ["O", 0.0112, 0.1631, 0.8455], ["O", 0.812, 0.1455, 0.6124], ["O", 0.033, 0.0479, 0.6128], ["O", 0.7962, 0.1711, 0.8671], ["Si", 0.1416, 0.0616, 0.7966], ["O", 0.1979, 0.3409, 0.6106], ["O", 0.8417, 0.1349, 0.9644], ["O", 0.2106, 0.5809, 0.7511], ["O", 0.8682, 0.2289, 0.8142], ["Nb", 0.8198, 0.7287, 0.8901], ["O", 0.8672, 0.7055, 0.609], ["O", 0.7404, 0.7484, 0.8176], ["Nb", 0.733, 0.4461, 0.7812], ["O", 0.4652, 0.5885, 0.7457], ["Nb", 0.0093, 0.2272, 0.946], ["Si", 0.3034, 0.6271, 0.9319], ["O", 0.9866, 0.4063, 0.9583], ["O", 0.7832, 0.8245, 0.7661], ["O", 0.2206, 0.1254, 0.8266], ["O", 0.3334, 0.6592, 0.6078], ["O", 0.8468, 0.6418, 0.7875], ["O", 0.0173, 0.0445, 0.9598], ["O", 0.7689, 0.0492, 0.6669], ["Si", 0.0087, 0.547, 0.9424], ["O", 0.2263, 0.037, 0.7722], ["O", 0.484, 0.3975, 0.7035], ["O", 0.004, 0.566, 0.6121], ["O", 0.0752, 0.1239, 0.7142], ["O", 0.5056, 0.359, 0.9183], ["O", 0.7762, 0.9574, 0.7231], ["Si", 0.7803, 0.1626, 0.9], ["O", 0.3195, 0.494, 0.9227], ["O", 0.6713, 0.2126, 0.9102], ["O", 0.8701, 0.526, 0.9254], ["O", 0.9826, 0.328, 0.763], ["Nb", 0.0573, 0.4027, 0.7274], ["O", 0.4956, 0.6878, 0.834], ["Si", 0.6507, 0.4452, 0.8491], ["O", 0.9979, 0.9142, 0.8004], ["Nb", 0.3528, 0.0391, 0.6315], ["O", 0.3005, 0.098, 0.7163], ["O", 0.7821, 0.5745, 0.8661], ["O", 0.4209, 0.4916, 0.7943], ["Nb", 0.1374, 0.2008, 0.6353], ["O", 0.3129, 0.1557, 0.6108], ["O", 0.5571, 0.8536, 0.7576], ["Nb", 0.6884, 0.4831, 0.9418], ["Si", 0.4372, 0.452, 0.7631], ["O", 0.0365, 0.5428, 0.7077], ["O", 0.9236, 0.2401, 0.7084], ["O", 0.5717, 0.2998, 0.8654], ["Nb", 0.5787, 0.8962, 0.9394], ["O", 0.0274, 0.6402, 0.9697], ["O", 0.8523, 0.4941, 0.748], ["O", 0.6427, 0.7242, 0.6937], ["O", 0.3415, 0.6717, 0.9635], ["Nb", 0.1446, 0.0106, 0.9333], ["Si", 0.8468, 0.7857, 0.7924], ["Si", 0.5031, 0.7121, 0.6804], ["O", 0.7811, 0.2865, 0.6527], ["Nb", 0.3496, 0.3476, 0.9375], ["O", 0.7712, 0.6284, 0.9653], ["Si", 0.8474, 0.2245, 0.7814], ["Si", 0.8503, 0.1296, 0.8401], ["O", 0.6658, 0.4497, 0.6566], ["O", 0.5067, 0.1765, 0.6512], ["O", 0.2172, 0.9731, 0.66], ["O", 0.9951, 0.732, 0.6548], ["O", 0.5033, 0.5281, 0.6095], ["O", 0.1582, 0.2019, 0.9223], ["O", 0.6541, 0.8236, 0.9627]]}, "structure_after_r2scan": {"lattice_angstrom": [[9.567, 5.524, 0.0], [-9.567, 5.524, 0.0], [0.0, 0.0, 48.944]], "sites_fractional": [["Ga", 0.0015, 0.5095, 0.5758], ["Ga", 0.1693, 0.8382, 0.5726], ["Ga", 0.0045, 0.0052, 0.575], ["Ga", 0.1727, 0.34, 0.5726], ["Ga", 0.3339, 0.6694, 0.5711], ["Ga", 0.334, 0.1705, 0.5722], ["Ga", 0.5036, 0.5042, 0.5726], ["Ga", 0.6702, 0.8364, 0.5712], ["Ga", 0.4996, 0.9999, 0.5723], ["Ga", 0.6693, 0.3354, 0.5731], ["Ga", 0.8359, 0.6716, 0.5731], ["Ga", 0.833, 0.1668, 0.5756], ["N", 0.1679, 0.6707, 0.5599], ["N", 0.3345, 0.0045, 0.5596], ["N", 0.1683, 0.1708, 0.56], ["N", 0.3364, 0.5033, 0.559], ["N", 0.5021, 0.8366, 0.5591], ["N", 0.5016, 0.3356, 0.5605], ["N", 0.6707, 0.6694, 0.5593], ["N", 0.8388, 0.0049, 0.5609], ["N", 0.6683, 0.1665, 0.5607], ["N", 0.8343, 0.5024, 0.5603], ["N", 0.004, 0.8412, 0.5599], ["N", 0.0011, 0.3388, 0.563], ["Ga", 0.1661, 0.6668, 0.5202], ["Ga", 0.3332, 0.0003, 0.52], ["Ga", 0.1663, 0.1666, 0.5202], ["Ga", 0.3339, 0.5002, 0.5197], ["Ga", 0.5002, 0.8339, 0.5197], ["Ga", 0.5004, 0.3338, 0.5204], ["Ga", 0.6676, 0.6668, 0.5199], ["Ga", 0.835, 0.0013, 0.5207], ["Ga", 0.6672, 0.1665, 0.5207], ["Ga", 0.8338, 0.5006, 0.5206], ["Ga", 0.0004, 0.8349, 0.5204], ["Ga", 0.9997, 0.3345, 0.5215], ["N", 0.0, 0.5, 0.5071], ["N", 0.1667, 0.8333, 0.5071], ["N", 0.0, 0.0, 0.5071], ["N", 0.1667, 0.3333, 0.5071], ["N", 0.3333, 0.6667, 0.5071], ["N", 0.3333, 0.1667, 0.5071], ["N", 0.5, 0.5, 0.5071], ["N", 0.6667, 0.8333, 0.5071], ["N", 0.5, 0.0, 0.5071], ["N", 0.6667, 0.3333, 0.5071], ["N", 0.8333, 0.6667, 0.5071], ["N", 0.8333, 0.1667, 0.5071], ["Ga", 0.0, 0.5, 0.4671], ["Ga", 0.1667, 0.8333, 0.4671], ["Ga", 0.0, 0.0, 0.4671], ["Ga", 0.1667, 0.3333, 0.4671], ["Ga", 0.3333, 0.6667, 0.4671], ["Ga", 0.3333, 0.1667, 0.4671], ["Ga", 0.5, 0.5, 0.4671], ["Ga", 0.6667, 0.8333, 0.4671], ["Ga", 0.5, 0.0, 0.4671], ["Ga", 0.6667, 0.3333, 0.4671], ["Ga", 0.8333, 0.6667, 0.4671], ["Ga", 0.8333, 0.1667, 0.4671], ["N", 0.1667, 0.6667, 0.4541], ["N", 0.3333, 1.0, 0.4541], ["N", 0.1667, 0.1667, 0.4541], ["N", 0.3333, 0.5, 0.4541], ["N", 0.5, 0.8333, 0.4541], ["N", 0.5, 0.3333, 0.4541], ["N", 0.6667, 0.6667, 0.4541], ["N", 0.8333, 1.0, 0.4541], ["N", 0.6667, 0.1667, 0.4541], ["N", 0.8333, 0.5, 0.4541], ["N", 0.0, 0.8333, 0.4541], ["N", 1.0, 0.3333, 0.4541], ["Ga", 0.1667, 0.6667, 0.4141], ["Ga", 0.3333, 1.0, 0.4141], ["Ga", 0.1667, 0.1667, 0.4141], ["Ga", 0.3333, 0.5, 0.4141], ["Ga", 0.5, 0.8333, 0.4141], ["Ga", 0.5, 0.3333, 0.4141], ["Ga", 0.6667, 0.6667, 0.4141], ["Ga", 0.8333, 1.0, 0.4141], ["Ga", 0.6667, 0.1667, 0.4141], ["Ga", 0.8333, 0.5, 0.4141], ["Ga", 0.0, 0.8333, 0.4141], ["Ga", 1.0, 0.3333, 0.4141], ["N", 0.0, 0.5, 0.401], ["N", 0.1667, 0.8333, 0.401], ["N", 0.0, 0.0, 0.401], ["N", 0.1667, 0.3333, 0.401], ["N", 0.3333, 0.6667, 0.401], ["N", 0.3333, 0.1667, 0.401], ["N", 0.5, 0.5, 0.401], ["N", 0.6667, 0.8333, 0.401], ["N", 0.5, 0.0, 0.401], ["N", 0.6667, 0.3333, 0.401], ["N", 0.8333, 0.6667, 0.401], ["N", 0.8333, 0.1667, 0.401], ["Ga", 0.0, 0.5, 0.361], ["Ga", 0.1667, 0.8333, 0.361], ["Ga", 0.0, 0.0, 0.361], ["Ga", 0.1667, 0.3333, 0.361], ["Ga", 0.3333, 0.6667, 0.361], ["Ga", 0.3333, 0.1667, 0.361], ["Ga", 0.5, 0.5, 0.361], ["Ga", 0.6667, 0.8333, 0.361], ["Ga", 0.5, 0.0, 0.361], ["Ga", 0.6667, 0.3333, 0.361], ["Ga", 0.8333, 0.6667, 0.361], ["Ga", 0.8333, 0.1667, 0.361], ["N", 0.1667, 0.6667, 0.3479], ["N", 0.3333, 1.0, 0.3479], ["N", 0.1667, 0.1667, 0.3479], ["N", 0.3333, 0.5, 0.3479], ["N", 0.5, 0.8333, 0.3479], ["N", 0.5, 0.3333, 0.3479], ["N", 0.6667, 0.6667, 0.3479], ["N", 0.8333, 1.0, 0.3479], ["N", 0.6667, 0.1667, 0.3479], ["N", 0.8333, 0.5, 0.3479], ["N", 0.0, 0.8333, 0.3479], ["N", 1.0, 0.3333, 0.3479], ["H", 0.3333, 1.0, 0.3271], ["H", 0.1667, 0.1667, 0.3271], ["H", 0.3333, 0.5, 0.3271], ["H", 0.5, 0.8333, 0.3271], ["H", 0.6667, 0.6667, 0.3271], ["H", 0.6667, 0.1667, 0.3271], ["H", 0.8333, 0.5, 0.3271], ["H", 0.0, 0.8333, 0.3271], ["H", 1.0, 0.3333, 0.3271], ["Ga", 0.9985, 0.5026, 0.0013], ["Ga", 0.1634, 0.832, 0.9977], ["Ga", 0.9982, 0.9981, 0.9981], ["Ga", 0.1658, 0.3302, 0.0018], ["Ga", 0.3313, 0.6634, 0.9993], ["Ga", 0.3298, 0.1648, 0.9993], ["Ga", 0.499, 0.496, 0.0002], ["Ga", 0.664, 0.8272, 0.0011], ["Ga", 0.4982, 0.9953, 0.999], ["Ga", 0.6655, 0.3296, 0.0017], ["Ga", 0.8284, 0.6602, 0.0016], ["Ga", 0.8311, 0.1597, 0.0013], ["N", 0.1693, 0.6703, 0.0128], ["N", 0.3326, 0.9982, 0.0116], ["N", 0.163, 0.1617, 0.0137], ["N", 0.3329, 0.4987, 0.0129], ["N", 0.4972, 0.8297, 0.0131], ["N", 0.4972, 0.3285, 0.0134], ["N", 0.662, 0.6616, 0.0141], ["N", 0.832, 0.9929, 0.0136], ["N", 0.6646, 0.1612, 0.0127], ["N", 0.8299, 0.4958, 0.0147], ["N", 0.9969, 0.8304, 0.0118], ["N", 0.9975, 0.3326, 0.0128], ["Ga", 0.168, 0.6684, 0.0527], ["Ga", 0.3333, 0.9998, 0.0521], ["Ga", 0.1661, 0.1653, 0.0531], ["Ga", 0.3339, 0.5006, 0.0529], ["Ga", 0.4994, 0.8329, 0.0528], ["Ga", 0.4991, 0.3326, 0.053], ["Ga", 0.6658, 0.6659, 0.0534], ["Ga", 0.8338, 0.9985, 0.0531], ["Ga", 0.666, 0.1655, 0.053], ["Ga", 0.8328, 0.4996, 0.0538], ["Ga", 0.0001, 0.8336, 0.0523], ["Ga", 0.9997, 0.3336, 0.053], ["N", 0.0, 0.5, 0.0661], ["N", 0.1667, 0.8333, 0.0661], ["N", 0.0, 0.0, 0.0661], ["N", 0.1667, 0.3333, 0.0661], ["N", 0.3333, 0.6667, 0.0661], ["N", 0.3333, 0.1667, 0.0661], ["N", 0.5, 0.5, 0.0661], ["N", 0.6667, 0.8333, 0.0661], ["N", 0.5, 0.0, 0.0661], ["N", 0.6667, 0.3333, 0.0661], ["N", 0.8333, 0.6667, 0.0661], ["N", 0.8333, 0.1667, 0.0661], ["Ga", 0.0, 0.5, 0.1061], ["Ga", 0.1667, 0.8333, 0.1061], ["Ga", 0.0, 0.0, 0.1061], ["Ga", 0.1667, 0.3333, 0.1061], ["Ga", 0.3333, 0.6667, 0.1061], ["Ga", 0.3333, 0.1667, 0.1061], ["Ga", 0.5, 0.5, 0.1061], ["Ga", 0.6667, 0.8333, 0.1061], ["Ga", 0.5, 0.0, 0.1061], ["Ga", 0.6667, 0.3333, 0.1061], ["Ga", 0.8333, 0.6667, 0.1061], ["Ga", 0.8333, 0.1667, 0.1061], ["N", 0.1667, 0.6667, 0.1192], ["N", 0.3333, 1.0, 0.1192], ["N", 0.1667, 0.1667, 0.1192], ["N", 0.3333, 0.5, 0.1192], ["N", 0.5, 0.8333, 0.1192], ["N", 0.5, 0.3333, 0.1192], ["N", 0.6667, 0.6667, 0.1192], ["N", 0.8333, 1.0, 0.1192], ["N", 0.6667, 0.1667, 0.1192], ["N", 0.8333, 0.5, 0.1192], ["N", 0.0, 0.8333, 0.1192], ["N", 1.0, 0.3333, 0.1192], ["Ga", 0.1667, 0.6667, 0.1592], ["Ga", 0.3333, 1.0, 0.1592], ["Ga", 0.1667, 0.1667, 0.1592], ["Ga", 0.3333, 0.5, 0.1592], ["Ga", 0.5, 0.8333, 0.1592], ["Ga", 0.5, 0.3333, 0.1592], ["Ga", 0.6667, 0.6667, 0.1592], ["Ga", 0.8333, 1.0, 0.1592], ["Ga", 0.6667, 0.1667, 0.1592], ["Ga", 0.8333, 0.5, 0.1592], ["Ga", 0.0, 0.8333, 0.1592], ["Ga", 1.0, 0.3333, 0.1592], ["N", 0.0, 0.5, 0.1723], ["N", 0.1667, 0.8333, 0.1723], ["N", 0.0, 0.0, 0.1723], ["N", 0.1667, 0.3333, 0.1723], ["N", 0.3333, 0.6667, 0.1723], ["N", 0.3333, 0.1667, 0.1723], ["N", 0.5, 0.5, 0.1723], ["N", 0.6667, 0.8333, 0.1723], ["N", 0.5, 0.0, 0.1723], ["N", 0.6667, 0.3333, 0.1723], ["N", 0.8333, 0.6667, 0.1723], ["N", 0.8333, 0.1667, 0.1723], ["Ga", 0.0, 0.5, 0.2123], ["Ga", 0.1667, 0.8333, 0.2123], ["Ga", 0.0, 0.0, 0.2123], ["Ga", 0.1667, 0.3333, 0.2123], ["Ga", 0.3333, 0.6667, 0.2123], ["Ga", 0.3333, 0.1667, 0.2123], ["Ga", 0.5, 0.5, 0.2123], ["Ga", 0.6667, 0.8333, 0.2123], ["Ga", 0.5, 0.0, 0.2123], ["Ga", 0.6667, 0.3333, 0.2123], ["Ga", 0.8333, 0.6667, 0.2123], ["Ga", 0.8333, 0.1667, 0.2123], ["N", 0.1667, 0.6667, 0.2253], ["N", 0.3333, 1.0, 0.2253], ["N", 0.1667, 0.1667, 0.2253], ["N", 0.3333, 0.5, 0.2253], ["N", 0.5, 0.8333, 0.2253], ["N", 0.5, 0.3333, 0.2253], ["N", 0.6667, 0.6667, 0.2253], ["N", 0.8333, 1.0, 0.2253], ["N", 0.6667, 0.1667, 0.2253], ["N", 0.8333, 0.5, 0.2253], ["N", 0.0, 0.8333, 0.2253], ["N", 1.0, 0.3333, 0.2253], ["H", 0.3333, 1.0, 0.2462], ["H", 0.1667, 0.1667, 0.2462], ["H", 0.3333, 0.5, 0.2462], ["H", 0.5, 0.8333, 0.2462], ["H", 0.6667, 0.6667, 0.2462], ["H", 0.6667, 0.1667, 0.2462], ["H", 0.8333, 0.5, 0.2462], ["H", 0.0, 0.8333, 0.2462], ["H", 1.0, 0.3333, 0.2462], ["O", 0.9931, 0.8469, 0.9094], ["O", 0.6649, 0.3184, 0.6097], ["O", 0.6856, 0.6286, 0.9147], ["O", 0.3991, 0.6868, 0.7038], ["Si", 0.0079, 0.6992, 0.6218], ["Nb", 0.9014, 0.042, 0.6964], ["O", 0.1119, 0.1701, 0.7955], ["O", 0.456, 0.9992, 0.8746], ["Si", 0.0689, 0.8609, 0.6733], ["O", 0.5892, 0.42, 0.7654], ["O", 0.4762, 0.5548, 0.6629], ["Si", 0.8458, 0.1729, 0.6443], ["O", 0.8028, 0.0489, 0.7713], ["O", 0.7374, 0.9369, 0.83], ["O", 0.1581, 0.8391, 0.611], ["O", 0.9154, 0.1404, 0.9076], ["Si", 0.7313, 0.9018, 0.7561], ["Nb", 0.6228, 0.5205, 0.6845], ["Nb", 0.394, 0.69, 0.7419], ["Si", 0.6724, 0.7733, 0.8383], ["O", 0.7389, 0.2539, 0.7776], ["O", 0.1676, 0.3216, 0.9642], ["O", 0.4915, 0.4633, 0.9626], ["O", 0.1598, 0.8762, 0.9606], ["O", 0.5193, 0.7969, 0.6574], ["O", 0.2653, 0.3739, 0.8366], ["O", 0.3377, 0.8496, 0.7412], ["O", 0.5068, 0.9738, 0.961], ["Si", 0.4285, 0.4912, 0.8279], ["Nb", 0.9564, 0.6179, 0.7232], ["O", 0.7446, 0.7813, 0.8682], ["O", 0.7958, 0.5874, 0.7049], ["O", 0.4502, 0.9756, 0.6092], ["O", 0.6692, 0.9415, 0.9108], ["O", 0.0944, 0.8163, 0.7039], ["O", 0.0139, 0.2348, 0.6513], ["O", 0.3295, 0.295, 0.7488], ["Nb", 0.4971, 0.1402, 0.8945], ["O", 0.5286, 0.4525, 0.8447], ["O", 0.6669, 0.3365, 0.9638], ["O", 0.2513, 0.2294, 0.6698], ["O", 0.7057, 0.3996, 0.8199], ["O", 0.0474, 0.7566, 0.751], ["O", 0.9716, 0.9336, 0.6753], ["Nb", 0.499, 0.675, 0.6253], ["O", 0.3099, 0.0482, 0.9138], ["Si", 0.1562, 0.2108, 0.8284], ["Nb", 0.2724, 0.2337, 0.7098], ["Nb", 0.221, 0.9183, 0.7398], ["O", 0.4108, 0.739, 0.9137], ["O", 0.6494, 0.8182, 0.6083], ["O", 0.2096, 0.3798, 0.7138], ["O", 0.311, 0.1735, 0.9619], ["O", 0.1399, 0.5982, 0.9213], ["Si", 0.6645, 0.3021, 0.6417], ["O", 0.0113, 0.1407, 0.8462], ["O", 0.8178, 0.1386, 0.6126], ["O", 0.0391, 0.049, 0.613], ["O", 0.7742, 0.1216, 0.8654], ["Si", 0.1452, 0.039, 0.798], ["O", 0.2112, 0.3424, 0.6101], ["O", 0.8425, 0.1223, 0.9649], ["O", 0.2181, 0.566, 0.7526], ["O", 0.87, 0.2045, 0.8146], ["Nb", 0.8255, 0.7038, 0.8913], ["O", 0.8727, 0.6996, 0.6094], ["O", 0.7406, 0.7117, 0.8174], ["Nb", 0.7433, 0.4277, 0.7816], ["O", 0.4709, 0.5694, 0.7471], ["Nb", 0.9977, 0.1996, 0.9427], ["Si", 0.2867, 0.6076, 0.9298], ["O", 0.9665, 0.3538, 0.9369], ["O", 0.7932, 0.805, 0.767], ["O", 0.2224, 0.1033, 0.8281], ["O", 0.345, 0.6611, 0.6086], ["O", 0.8629, 0.6222, 0.7882], ["O", 0.0157, 0.0225, 0.9598], ["O", 0.7888, 0.0449, 0.6671], ["Si", 0.9873, 0.509, 0.9363], ["O", 0.2294, 0.0152, 0.7734], ["O", 0.4878, 0.3794, 0.7032], ["O", 0.01, 0.5601, 0.612], ["O", 0.0803, 0.1064, 0.7153], ["O", 0.4971, 0.3411, 0.9188], ["O", 0.7795, 0.9356, 0.7238], ["Si", 0.7584, 0.098, 0.8981], ["O", 0.3026, 0.4716, 0.9231], ["O", 0.6726, 0.1725, 0.9099], ["O", 0.8568, 0.5199, 0.9218], ["O", 0.9929, 0.3112, 0.7645], ["Nb", 0.0633, 0.3874, 0.7288], ["O", 0.502, 0.6617, 0.8352], ["Si", 0.6563, 0.4239, 0.8498], ["O", 0.0019, 0.8916, 0.8026], ["Nb", 0.3568, 0.0333, 0.6317], ["O", 0.3042, 0.0799, 0.717], ["O", 0.7871, 0.5553, 0.866], ["O", 0.4242, 0.4634, 0.7954], ["Nb", 0.1503, 0.2018, 0.6346], ["O", 0.3178, 0.1527, 0.6116], ["O", 0.5647, 0.8326, 0.7593], ["Nb", 0.6792, 0.4783, 0.9424], ["Si", 0.4458, 0.4327, 0.7639], ["O", 0.0478, 0.5283, 0.7081], ["O", 0.932, 0.2231, 0.7101], ["O", 0.5869, 0.2853, 0.8681], ["Nb", 0.5454, 0.8571, 0.9404], ["O", 0.0013, 0.5634, 0.967], ["O", 0.8675, 0.4771, 0.7487], ["O", 0.6488, 0.7065, 0.6954], ["O", 0.3416, 0.6686, 0.9611], ["Nb", 0.1442, 0.9863, 0.9344], ["Si", 0.8544, 0.7617, 0.7932], ["Si", 0.5117, 0.697, 0.6814], ["O", 0.7877, 0.2764, 0.6534], ["Nb", 0.3402, 0.3283, 0.9374], ["O", 0.776, 0.6238, 0.9655], ["Si", 0.8545, 0.2044, 0.7817], ["Si", 0.8491, 0.0985, 0.8393], ["O", 0.6757, 0.4406, 0.6565], ["O", 0.5128, 0.1683, 0.6513], ["O", 0.2228, 0.9645, 0.6605], ["O", 0.0021, 0.7197, 0.6549], ["O", 0.512, 0.5266, 0.6097], ["O", 0.1641, 0.1794, 0.9219], ["O", 0.6388, 0.802, 0.9635]]}, "definitions": "The barrier for holes is the channel's valence edge less the insulator's, and that for electrons is the insulator's conduction edge less the channel's. By our own rule, the glass's valence edge passes over one filled level for every 20 anions, which in oxides usually puts it 0.2 to 0.7 eV under the highest, and with nitrogen can put it further. Its conduction edge passes over up to as many empty levels that are spread over fewer than ten atoms.", "run_times": ["r²SCAN and HSE06 on the channel's crystal (4 atoms): 11 s on 16 vCPUs (Intel Xeon).", "melt, quench and vibrations of the glass with PET-MAD, 6 runs (104 atoms): 958 to 1,610 s each on 4 vCPUs (AMD EPYC, Intel Xeon).", "r²SCAN relaxation of the glass in the DFT code, 6 runs (104 atoms): 196 to 941 s each on 16 vCPUs (AMD EPYC, Intel Xeon).", "levels of the glass in the DFT code, once with HSE06 and twice with dielectric-dependent PBE0, 6 runs (104 atoms): 243 to 630 s each on 16 vCPUs (AMD EPYC, Intel Xeon).", "melt and quench of the insulator on the channel with PET-MAD, 10 runs (294 atoms): 771 to 1,895 s each on 16 vCPUs (AMD EPYC, Intel Xeon).", "r²SCAN relaxation of the stack in the DFT code, 10 runs (384 atoms): 396 to 852 s each on 16 vCPUs (AMD EPYC, Intel Xeon)."]}